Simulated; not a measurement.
{"defect": "a dangling bond on N, backed by three Ga", "passivant": "H", "place": "1.3 Å into the GaN from interface 2, the N face, (000-1), of GaN under HfO₂", "stack": "HfO₂ on GaN(0001)", "series": ["H on the dangling bonds in a stack of HfO₂ on GaN(0001)"], "model": "The clean cell has 263 atoms and is 11.5 × 11.5 Å in the plane. It repeats 13 Å of GaN and 10 Å of amorphous HfO₂, with no vacuum. The cell is a periodic stack of 13 Å of GaN(0001), at its own r²SCAN lattice in the plane, and 10 Å of amorphous HfO₂, of about 9.7 g/cm³. The channel's two faces have 14 Ga–O, 12 N–Hf, 3 N–H and 1 Ga–H bonds. The film has just enough oxygen to close every shell. The learned potentials NEP89 and PET-MAD melted the film and cooled it over about 110 ps, with restraints that kept the faces' chosen bonds, the layers and a small dipole, and kept it from crystallising. It was chosen from several such quenches for a clean gap and a weak field in the channel, in r²SCAN. r²SCAN made and undid 12 defects in it, to let it settle, and relaxed its atoms and its period. A real interface has many local structures, and this is only one model.", "method": "Plane-wave PAW DFT in our DFT code, with waves that fade out about a cutoff of 510 eV and end at 561, the one k-point (¼, ¼, ¼) and 0.01 eV of Gaussian smearing. The meta-GGA r²SCAN and the screened hybrid HSE06 each relaxed all the atoms, at a fixed lattice. The learned potential PET-MAD, which knows no charge, relaxed 12 starts of the bare defect and 13 with the passivant, and proposed their forms. Rough neutral single points, and then the relaxed states' orbitals, suggested which charges could be stable with the Fermi level between about -0.7 and 4.8 eV on HSE06's scale below. No charge past ±4 was tried, nor past ±2 in a cell that differs from the clean one only by an O atom or an added H. r²SCAN relaxed the likeliest forms, and any that were built by rule, with the charge +1, 0 or −1 when bare and 0 with the passivant. In each charge that the passivated one held, it also relaxed any new form among the lowest two that another learned potential found from those forms and 32 or more distortions. HSE06 relaxed the lowest of them, and further starts. Each charge's lowest state was then solved again with a free spin and a search for lower electronic states. A charge counts only if it stays at the defect, and its periodic images are removed by this study's own solution of Komsa and Pasquarello's model for layered dielectrics. The single points are only of the charges that HSE06 holds. So small a cell can't show a shallow level. A layer's band edges are calculated apart, in the same functional on a k-mesh, and lined up by the potential at its inner atoms. They are the bulk material's, and lack a thin layer's confinement, though a monolayer's are those of the lone sheet. A crystal's have r²SCAN's shift from spin–orbit coupling, which nothing else has, and a glass's lie in the tails of its bands. No energy has vibrations or temperature.", "known_errors": "Against 10 measured activation energies of H₂'s reaction with dangling bonds and of the H's loss, with zero-point terms, HSE06 was 0.35 eV off on average (16% of their size). That missed our marks, but beat predicting no change between like cases. The others' mean misses were: HISS 0.36 eV (17%), r²SCAN 0.39 eV (18%). At the Si and Ge of a channel, its barriers counted from H₂ in the gas were on average 0.33 eV too low (21%), and its energies to free an H atom 0.48 eV too high (18%). Some of the measured barriers count from H₂ dissolved in the oxide, which could move that first error by 0.1 eV (6%) either way. Those are all in Si, SiGe, SiC or SiO₂, and no other material's, passivant's or step's energy was checked. r²SCAN's anharmonic X–H stretches were on average 2.6% from 12 measured ones, some of them on free surfaces. That failed our check, as it did no better between like cases than predicting no change. Against 10 measured levels of dangling bonds at Si and SiC under SiO₂, HSE06 was 0.58 eV off on average (28% of the gap). That failed our check, as it did no better between like cases than predicting no change. On Si its +1/0 levels were on average 0.31 eV too low (28%), and its 0/−1 levels 0.13 eV too high (12%). On SiC those of a C adatom over a second-layer C, which may not be the measured centre, were 2.01 eV too high (62%). On the hollow site, which was tried afterwards, its +1/0 level was 0.43 eV too low (13%), and its 0/−1 level 0.92 eV too high (28%). Against 46 measured levels of main-group defects in bulk crystals, placed in the middle of such stacks' channels, HSE06 gave a value for 43, and was 0.13 eV off on average (7% of the gap). That missed our marks, but beat predicting no change between like cases. Against 24 measured levels of transition metals placed likewise, HSE06 was 0.18 eV off on average (13% of the gap). That passed our check. Against 9 measured levels in insulators, which are less surely assigned, HSE06 gave a value for 7, and was 0.54 eV off on average (8% of the insulator's calculated gap), mostly too low. That missed our marks, but beat predicting no change between like cases. Against 36 measured valence offsets at insulators, HSE06 was 0.73 eV off on average (36% of their size), mostly too low. That missed our marks, but beat predicting no change between like cases. HSE06's isotropic hyperfine couplings were a median of 22% from 9 measured ones. That missed our marks, but beat predicting no change between like cases. This stack's HSE06 barrier for holes from GaN into amorphous HfO₂, at its (0001) face, is 0.45 eV (75%) over the median of 5 laboratories' measurements, which span 1.1 eV. This stack's HSE06 barrier for holes from GaN into amorphous HfO₂, at its (000-1) face, is 0.71 eV (51%) under one laboratory's measurement. A 4×4 k-mesh moved r²SCAN's formation energies of seven defects by up to 0.03 eV (about 1%) in a stack on Si that is 12 Å wide, and a Si vacancy's by 0.18 eV (about 5%) in one of 11 Å. The search for forms had one round unless the method says two, and it can miss a lower one, above all in a glass. After one round, a harder search put some charge over 0.1 eV lower in r²SCAN in 18 of 70 random defects, by 0.55 eV on average (19% of those formation energies) and up to 1.3. After two, a third round did so in 8 of 50 others, by 0.47 eV on average (23% of those formation energies) and up to 1.0. A state with fewer than two unpaired electrons had our DFT code's light search for lower electronic states, and its standard one lowered none of 180 such states. In 139 defects, VASP's r²SCAN levels on the same structures differed by 0.02 eV on average (0.8% of the first layer's HSE06 gap). In 73 cases drawn at random, a wider search from another seed found a passivated form over 0.1 eV lower in r²SCAN for 21, by up to 3.44 eV (74% of its binding energy). In 69 cases, VASP's r²SCAN binding energy on the same structures differed by 0.03 eV on average (0.5%).", "notes": ["The passivated site is the clean stack's own, which was built round this H.", "In each charge the search preferred forms in which the passivant stays as a cap on that atom. One with other bonds can be lower.", "The lone interstitial: In HSE06's charge +1 it brings the new bonds N13–Ga58 and N73–H264. In HSE06's charge −1 it brings the new bonds Ga55–H264, Ga56–H264 and Ga58–H264.", "Where a charge has rebonded, that goes into its binding and reaction energies too.", "Bare: In HSE06's charge +1 every held start rebonded, so that the defect left the site at which it was made, or spread into the glass. A level to a charge that stayed includes that rearrangement, which needn't be undone when the carrier returns.", "With the passivant: No other charge was run, as no form had an orbital at the defect that could take one in that range. This cell can't show a shallow level."], "conventions": "Edges, levels and orbitals count from each functional's own valence edge of GaN, where that layer comes nearest to the bare defect, though a lone interstitial inside that layer counts from the edge at its own place. A built-in field makes that edge vary with depth, which moves any energy that changes the charge. A binding energy is what it takes to remove the passivant, and a reaction energy is negative where passivation gives energy off. An energy at an edge or at mid-gap has the Fermi level there in GaN, and each defect in its lowest held charge. Atoms keep their numbers in the clean stack, added ones follow those, and z runs across the layers. Each near atom is at its periodic image nearest the defect, so a bond may cross the cell's edge. An IAO charge is an atom's charge in our DFT code's intrinsic atomic orbitals.", "band_edges_eV": {"HSE06": {"GaN": {"valence": 0.0, "conduction": 3.21}, "amorphous HfO₂": {"valence": -0.67, "conduction": 4.88}}, "HISS": {"GaN": {"valence": 0.0, "conduction": 4.06}, "amorphous HfO₂": {"valence": -0.82, "conduction": 5.53}}, "TASK": {"GaN": {"valence": 0.0, "conduction": 3.11}, "amorphous HfO₂": {"valence": -0.54, "conduction": 4.77}}, "r²SCAN": {"GaN": {"valence": 0.0, "conduction": 2.36}, "amorphous HfO₂": {"valence": -0.48, "conduction": 3.96}}, "G₀W₀ from HSE06, in the bulk crystal, on HSE06's scale, with no like correction to the defect's levels": {"known_error": "G₀W₀'s edges aren't shown to be better than the hybrids'. It has no vertex terms or vibrations, its gap of Si is 1.41 eV, or 26% over the 1.12 measured at room temperature, and a start from r²SCAN made seven crystals' gaps 6 to 15% narrower.", "GaN": {"valence": -0.8, "conduction": 3.11}}}, "binding_energy_eV": {"against a free H atom": {"with both in charge 0": {"HSE06": 4.66, "HISS": 4.72, "r²SCAN": 4.56}, "at the valence edge": {"HSE06": 3.13, "HISS": 3.0, "r²SCAN": 3.81}, "at mid-gap": {"HSE06": 4.54, "HISS": 4.62, "r²SCAN": 4.36}, "at the conduction edge": {"HSE06": 2.93, "HISS": 2.59, "r²SCAN": 3.18}}, "against interstitial H, as found at one place 5.1 Å into the GaN": {"at the valence edge, where HSE06 gives that the charge +1": {"HSE06": -0.41, "r²SCAN": 0.81}, "at mid-gap, where HSE06 gives that the charge +1": {"HSE06": 2.6, "r²SCAN": 2.55}, "at the conduction edge, where HSE06 gives that the charge −1": {"HSE06": 2.26, "r²SCAN": 2.55}}}, "reaction_energy_at_mid-gap_eV": {"exchanging atoms with H₂ molecules": {"HSE06": -2.27, "HISS": -2.36, "r²SCAN": -2.03}}, "effect on the gap of GaN": {"bare, it has a deep level in the gap, with a charge that has rebonded; with the passivant, it is neutral across the gap": ["HSE06", "HISS"], "bare, it has a deep level in the gap; with the passivant, it is neutral across the gap": ["r²SCAN"]}, "lowest_held_charges_as_the_Fermi_level_rises_through_that_gap": {"bare": {"HSE06": ["+1", "−1"], "HISS": ["+1", "0", "−1"], "TASK": ["+1", "0", "−1"], "r²SCAN": ["+1", "0", "−1"]}, "passivated": {"HSE06": ["0"], "HISS": ["0"], "r²SCAN": ["0"]}}, "charge_transition_levels_eV": {"bare": {"+1/0, which are never the lowest together in HSE06": {"HSE06": 1.53, "HISS": 1.72, "TASK": 0.85, "r²SCAN": 0.75}, "+1/−1": {"HSE06": 1.51, "HISS": 1.82, "TASK": 0.91, "r²SCAN": 0.87}, "0/−1, which are never the lowest together in HSE06": {"HSE06": 1.48, "HISS": 1.92, "TASK": 0.97, "r²SCAN": 0.98}}, "passivated": "No deep level was found."}, "agreement_of_the_functionals": {"spread_of_the_binding_energy_at_mid-gap": "0.26 eV, or 6% of HSE06's binding energy", "all_give_the_reaction_with_the_elements_one_sign": true, "all_give_one_effect_on_the_gap": false}, "bare_at_mid-gap_in_HSE06": [{"charge": "−1", "net_spin_moment_mu_B": 0, "atoms": [{"atom": "N2", "bonds_angstrom": {"Ga20": 1.848, "Ga23": 1.864, "Ga17": 1.865}, "bond_angles_degrees": [110.5, 114.1, 116.8], "iao_charge": -0.93, "iao_charge_in_the_clean_stack": -0.84}, {"atom": "Hf226", "bonds_angstrom": {"O244": 2.053, "O243": 2.13, "O231": 2.143, "O197": 2.195, "O182": 2.236, "O253": 2.298, "O206": 2.392}, "iao_charge": 1.64, "iao_charge_in_the_clean_stack": 1.64}, {"atom": "O233", "bonds_angstrom": {"Hf196": 2.082, "Hf250": 2.119, "Hf214": 2.307, "Hf184": 2.83}, "bond_angles_degrees": [80.4, 85.9, 99.3, 101.2, 152.7, 157.2], "iao_charge": -0.79, "iao_charge_in_the_clean_stack": -0.82}], "broken_bonds_angstrom": {"Hf226–O233": 3.35}, "largest_move_of_a_host_atom_angstrom": {"within 5 Å": 0.35, "beyond": 0.6}, "localised_orbitals": [{"eV": 0.72, "spin": "both", "filling": 1.0, "share_on_the_near_atoms": 0.9, "largest_shares": {"N2": 0.61}}], "included_correction_for_periodic_images_eV": 0.08}], "passivated_in_HSE06": [{"charge": "0", "net_spin_moment_mu_B": 0, "atoms": [{"atom": "N2", "bonds_angstrom": {"H166": 1.023, "Ga20": 1.91, "Ga23": 1.943, "Ga17": 1.948}, "bond_angles_degrees": [99.7, 106.0, 106.9, 111.9, 112.4, 117.9], "iao_charge": -0.84, "iao_charge_in_the_clean_stack": -0.84}, {"atom": "H166", "bonds_angstrom": {"N2": 1.023}, "iao_charge": 0.31, "iao_charge_in_the_clean_stack": 0.31}], "distances_across_the_defect_angstrom": {"N2–H166": 1.02}, "largest_move_of_a_host_atom_angstrom": {"within 5 Å": 0.0, "beyond": 0.0}, "included_correction_for_periodic_images_eV": 0.0, "near_atoms_angstrom": {"N2": [0.03, -0.05, 0.51], "H166": [-0.03, 0.05, -0.51], "Ga17": [-1.39, 1.17, 1.04], "Ga20": [1.75, 0.6, 1.01], "Ga23": [-0.4, -1.91, 0.91], "O231": [-1.05, 0.56, -1.9], "N1": [-3.07, 0.56, 0.33], "O244": [1.72, -0.85, -2.49], "N3": [-1.07, 2.95, 0.26], "N6": [3.08, -0.61, 0.23], "N5": [-2.2, -2.25, 0.26], "Hf213": [-2.56, -0.98, -1.61], "O243": [1.55, 1.59, -2.53], "N35": [1.74, 0.51, 2.94], "N38": [-0.47, -1.83, 2.9], "N32": [-1.37, 1.23, 2.98], "O206": [-1.23, -1.69, -2.85], "Ga47": [-0.03, -0.05, 3.55], "Hf226": [0.34, 0.23, -3.61]}}], "hydrogen's_vibrations_in_r²SCAN": {"charge": "0", "stretches_with_only_that_bond's_atoms_moving_per_cm": [{"bond": "N2–H166", "length_angstrom": 1.025, "with_H": {"harmonic": 3300, "anharmonic_fundamental": 3097}, "with_D": {"harmonic": 2411, "anharmonic_fundamental": 2303}}], "harmonic_modes_of_its_H_with_all_other_atoms_held_per_cm": [961, 1093, 3201], "their_zero_point_energy_eV": {"H": 0.326, "D": 0.23}}, "run_times": ["r²SCAN relaxation in our DFT code, 37 runs (262 to 264 atoms): 155 to 1,046 s each on 16 vCPUs (AMD EPYC, Intel Xeon, Intel Xeon 6975P-C, Intel Xeon Platinum 8488C).", "search of the defect's forms with the learned potential PET-MAD, 4 runs (262 to 264 atoms): 194 to 352 s each on 16 vCPUs (AMD EPYC, Intel Xeon).", "r²SCAN single point with a search for lower states in our DFT code, 7 runs (262 to 264 atoms): 182 to 479 s each on 32 vCPUs (AMD EPYC, AMD EPYC 9755, Intel Xeon).", "r²SCAN rough single points on the proposed forms in our DFT code, 10 runs (262 to 264 atoms): 165 to 428 s each on 16 vCPUs (AMD EPYC, Intel Xeon).", "HSE06 relaxation in our DFT code (263 atoms): 33 s on one H200.", "HSE06 single point with a search for lower states in our DFT code (263 atoms): 1,140 s on 32 vCPUs (AMD EPYC).", "HSE06 relaxation in our DFT code, 3 runs (262 atoms): 422 to 1,464 s each on 32 vCPUs (AMD EPYC 9755, Intel Xeon).", "HSE06 single point with a search for lower states in our DFT code, 7 runs (262 to 264 atoms): 57 to 73 s each on one H100.", "HISS single point with a search for lower states in our DFT code, 4 runs (262 to 263 atoms): 74 to 79 s each on one H100.", "HISS single point with a search for lower states in our DFT code (263 atoms): 1,463 s on 32 vCPUs (AMD EPYC).", "TASK single point with a search for lower states in our DFT code, 3 runs (262 atoms): 18 to 19 s each on one H100.", "TASK single point with a search for lower states in our DFT code (263 atoms): 170 s on 32 vCPUs (AMD EPYC).", "r²SCAN relaxation in our DFT code, 5 runs (263 atoms): 12 to 15 s each on one H100.", "relaxations with a learned potential, and not DFT, 7 runs (263 to 264 atoms): 4 to 13 s each on one shared H100.", "r²SCAN single point with a search for lower states in our DFT code, 3 runs (263 to 264 atoms): 17 to 18 s each on one H100.", "HSE06 relaxation in our DFT code, 4 runs (263 to 264 atoms): 21 to 39 s each on one H100.", "r²SCAN displacements of hydrogen in our DFT code (263 atoms): 1,206 s on 16 vCPUs (AMD EPYC 9755)."]}